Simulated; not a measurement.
{"film": "amorphous InGaZnO₄", "defect": "one added H", "method": "Plane-wave PAW DFT in VASP 6.6.1, with the potentials In_d, Ga_d_GW, Zn, O and H, at 450 eV, in a periodic amorphous cell of about 72 metal atoms, made self-consistent at the one k-point (¼, ¼, ¼). Each run begins with a rough one in PBEsol, which in a charged cell gives a BRMIX warning, as it starts from neutral atoms. Every run is a single point at a structure that r²SCAN relaxed in our DFT code, in a cell that a learned potential had quenched. A defect's structure is a minimum from a search about one site. It needn't be the lowest there, nor its charge the stable one. The cell has one defect for about 100 O, and a uniform background cancels any charge. Its O are matched to the perfect film's by the least movement, which also names any vacant site, and a distance from the defect is from the nearest of that site and its H. The O K edge is the absorption of X-rays by one O's 1s electron, in the dipole approximation, as the mean of three polarisations. The cell is made self-consistent, without spin, with a whole 1s electron or half of one taken from that O and from the cell, in the meta-GGA r²SCAN or LAK. With that density held, the empty levels are found at four special k-points. A line's energy is its level, plus the cost in total energy of the whole hole in the same functional, plus one constant for each method, which puts crystalline ZnO's highest peak at 537.6 eV, the median of seven published spectra, which span 1.1 eV. Lines are Gaussians, 1 eV wide at half height, and there are no vibrations or excitations of a second electron. Everything is for 528 to 548 eV. The edge is where the cross-section first reaches 0.25 Mb, the mean energy is weighted by it, and a peak is a maximum that stands out by 3% of the highest. An initial-state shift is the depth of r²SCAN's 1s level with no hole, less the mean in the perfect cell. For that, the levels of the half of the atoms that lie furthest from the defect are aligned with the perfect cell's. The O is the hydroxyl's, or at a vacancy the one within 4 Å whose level the vacancy changes most, up or down. It's compared with the O at the same site of the perfect film. A film's spectrum would be the mean over all its O. The initial-state shifts aren't corrected for the charged defect's periodic images or background. In, Ga and Zn count as bonded to O within 2.65, 2.35 and 2.5 Å, and to H within 2.45, 2.2 and 2.25, and H to O within 1.3.", "film's_making": "The film is modelled by 8 cubic, periodic and stoichiometric cells of 168 atoms, with no surface and no hydrogen of their own. A learned potential cooled each from a melt, at 10 K/ps from 1,900 to 700 K, at no pressure. r²SCAN relaxed the cells to zero pressure, though a cube keeps a shear stress of about 1 GPa, and aged them: it put a vacancy (neutral, and +2) or a proton at each O, or a hydride beside each metal atom, relaxed, undid that and relaxed again, and kept any form that was over 0.04 eV lower with no O–O or metal–metal bond. A wider search can still find lower ones. A sputtered or ALD film isn't made so, and its structure may differ.", "known_errors": "At three sites in r²SCAN with a whole hole, a 3×3×3 mesh in place of the four k-points changed the cross-section by 1% on average, and moved the edge and peaks by at most 0.1 eV, though a faint peak can come or go. No larger cell was tried, and no second code has repeated a spectrum.", "lab_check": "Six measured peaks of crystalline β-Ga₂O₃, In₂O₃ and Mg(OH)₂ were compared with our nearest ones. On the scale that we had fixed beforehand, from the highest peaks of ZnO and MgO, r²SCAN's with a whole hole were 1.0 eV off on average, or 30% of the peaks' spacing, which misses our bar of 15%. That matched different peaks of MgO, so after seeing the spectra we set the scale here on ZnO alone. On it the miss is 0.5 eV (15%) with a whole hole in either functional, which is no fresh test. Half a hole does as well on the oxides, but gives no separate first peak in the hydroxide. The heights weren't checked, and we found no measured spectrum of a film like these or of a defect.", "series": "O K edges: added H atoms in amorphous InGaZnO₄", "cell": {"name": "cell 3, site 145", "atoms_with_no_defect": "In24 Ga24 Zn24 O96", "side_Å": 12.92, "film's_density_g/cm³": 5.84}, "charge": "+1", "hydrogen_is": "a hydroxyl", "atoms_within_4_Å_of_the_defect_or_described_below,_by_their_numbers_in_this_cell,_xyz_in_Å": "H 168: 0.00 0.00 0.00; O 145: -0.66 0.28 0.67; O 90: 1.81 0.62 -1.18; O 106: 1.11 -1.95 -0.60; Ga 32: 0.38 1.21 2.01; Ga 44: -1.80 -1.20 1.22; Zn 64: -0.58 -2.06 -1.68; O 159: -0.23 -2.15 2.02; O 144: 2.18 1.13 1.72; Ga 45: 0.89 0.99 -2.71; Ga 34: 2.69 -1.11 -1.16; O 104: -1.77 -2.61 -0.04; O 142: 0.08 -0.65 -3.14; Ga 29: 1.15 -2.87 0.98; O 132: -2.52 -0.83 -1.99; O 122: -0.03 2.96 1.58; O 80: -0.06 2.52 -2.27; Zn 68: -1.93 2.78 0.63; O 83: -0.41 0.76 3.60; In 20: 3.25 1.86 -0.31; O 78: -3.68 -0.76 0.43; Zn 69: 3.38 -0.49 1.84; O 134: -2.67 1.89 2.16; O 164: -2.99 2.40 -0.99", "O": "atom 145", "is": "a hydroxyl's O", "neighbours_(and_how_many_O_each_metal_has)": "Ga at 1.93 Å (4 O), Ga at 1.95 Å (5 O); H at 0.978 Å", "from_the_defect_Å": 0.98, "in_the_perfect_film": "Ga at 1.85 Å (5 O), Ga at 1.86 Å (4 O), Zn at 2.11 Å (5 O)", "moved_from_there_Å": 0.29, "initial-state_shift_in_r²SCAN_eV": 1.47, "of_which_the_change_from_the_perfect_film_eV": 1.74, "absorption_in_the_perfect_film": {"cross-section_in_Mb_at_every_0.5_eV_from_528_eV": {"r²SCAN, whole hole": "0.00 0.00 0.00 0.00 0.00 0.01 0.03 0.08 0.18 0.35 0.57 0.73 0.90 1.08 0.96 0.74 0.76 0.96 1.11 1.12 1.03 0.94 0.78 0.61 0.48 0.39 0.35 0.33 0.32 0.31 0.32 0.32 0.30 0.29 0.28 0.28 0.29 0.30 0.32 0.35 0.38", "r²SCAN, half a hole": "0.00 0.00 0.00 0.00 0.01 0.02 0.05 0.10 0.17 0.29 0.43 0.54 0.74 0.98 0.96 0.82 0.85 1.01 1.19 1.29 1.29 1.25 1.14 0.94 0.73 0.60 0.53 0.48 0.44 0.43 0.42 0.38 0.36 0.34 0.33 0.33 0.33 0.34 0.37 0.40 0.43", "LAK, whole hole": "0.00 0.00 0.00 0.00 0.00 0.01 0.03 0.09 0.20 0.37 0.57 0.72 0.90 1.04 0.91 0.73 0.77 0.96 1.11 1.08 0.96 0.88 0.75 0.59 0.47 0.39 0.34 0.32 0.31 0.31 0.31 0.31 0.30 0.28 0.27 0.27 0.28 0.29 0.31 0.35 0.38"}, "peaks_in_eV_(and_Mb)": {"r²SCAN, whole hole": "534.6 (1.09), 537.2 (1.13)", "r²SCAN, half a hole": "534.7 (1.01), 537.8 (1.30)", "LAK, whole hole": "534.5 (1.04), 537.1 (1.12)"}, "edge_eV": {"r²SCAN, whole hole": 532.23, "r²SCAN, half a hole": 532.33, "LAK, whole hole": 532.18}, "mean_energy_eV": {"r²SCAN, whole hole": 538.35, "r²SCAN, half a hole": 538.79, "LAK, whole hole": 538.33}}, "absorption_with_the_defect": {"cross-section_in_Mb_at_every_0.5_eV_from_528_eV": {"r²SCAN, whole hole": "0.00 0.00 0.00 0.00 0.00 0.00 0.00 0.00 0.00 0.00 0.01 0.05 0.12 0.27 0.51 0.86 1.24 1.61 1.73 1.41 1.30 1.39 1.23 0.93 0.75 0.69 0.60 0.52 0.47 0.40 0.32 0.28 0.26 0.26 0.27 0.28 0.26 0.24 0.25 0.26 0.27", "r²SCAN, half a hole": "0.00 0.00 0.00 0.00 0.00 0.00 0.00 0.00 0.00 0.01 0.02 0.05 0.10 0.19 0.33 0.46 0.65 0.93 1.10 1.06 1.21 1.68 1.90 1.52 1.22 1.09 0.98 0.93 0.82 0.66 0.50 0.41 0.36 0.35 0.37 0.34 0.30 0.29 0.29 0.30 0.31", "LAK, whole hole": "0.00 0.00 0.00 0.00 0.00 0.00 0.00 0.00 0.00 0.00 0.01 0.05 0.12 0.26 0.49 0.86 1.27 1.63 1.75 1.42 1.21 1.28 1.21 0.94 0.74 0.65 0.57 0.50 0.46 0.41 0.34 0.28 0.26 0.26 0.27 0.28 0.26 0.24 0.24 0.24 0.25"}, "peaks_in_eV_(and_Mb)": {"r²SCAN, whole hole": "536.8 (1.75), 538.5 (1.39)", "r²SCAN, half a hole": "538.9 (1.91)", "LAK, whole hole": "536.9 (1.76), 538.6 (1.29)"}, "edge_eV": {"r²SCAN, whole hole": 534.45, "r²SCAN, half a hole": 534.73, "LAK, whole hole": 534.47}, "mean_energy_eV": {"r²SCAN, whole hole": 539.16, "r²SCAN, half a hole": 539.99, "LAK, whole hole": 539.14}}, "change_from_the_perfect_film_eV": {"edge": {"r²SCAN, whole hole": 2.22, "r²SCAN, half a hole": 2.4, "LAK, whole hole": 2.29}, "mean energy": {"r²SCAN, whole hole": 0.8, "r²SCAN, half a hole": 1.2, "LAK, whole hole": 0.81}}, "run_times": ["r²SCAN ground state, with core levels and field gradients, in VASP, 2 runs (168 to 169 atoms): 440 to 847 s each on 16 vCPUs (AMD EPYC, Intel Xeon).", "r²SCAN single point with a core hole, and its absorption at that density, in VASP, 2 runs (168 to 169 atoms): 2,172 to 2,984 s each on 16 vCPUs (AMD EPYC, Intel Xeon).", "r²SCAN single point with half a core hole, and its absorption at that density, in VASP, 2 runs (168 to 169 atoms): 1,956 to 2,748 s each on 16 vCPUs (AMD EPYC, Intel Xeon).", "LAK single point with a core hole, and its absorption at that density, in VASP, 2 runs (168 to 169 atoms): 2,047 to 2,895 s each on 16 vCPUs (AMD EPYC, Intel Xeon).", "LAK ground state, with core levels and field gradients, in VASP, 2 runs (168 to 169 atoms): 636 to 783 s each on 16 vCPUs (AMD EPYC, Intel Xeon)."]}